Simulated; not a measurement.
{"formula": "FeCoAs4", "space_group": "P2/m", "property": "magnetic moments under pressure", "method": {"name": "r²SCAN, from cells of slightly less and more volume with the shape and atoms relaxed, at 0 K", "program": "dft", "known_error": "In our tests of r²SCAN on three strongly magnetic metals, the net moment's fall with pressure was within 12% of the measured one in two of them, but three times too small in YFe₂, and in 29 crystals whose d ln m/d ln V was 1 or more, another meta-GGA found no magnetic order in half, and typically differed by a factor of two in the rest."}, "notes": ["The remaining notes are on the crystal's structure and ground state.", "r²SCAN puts the magnetic metals Cr, Fe and Co too low in energy beside many of their compounds, so one that has been made can seem unstable, most of all where that element is among its competing phases.", "r²SCAN can give a metal moments that are too large, or that the real one lacks, and can choose the wrong order."], "caution": "The crystal's structure or ground state is in some doubt; see the notes after the results.", "structure": {"cell": {"a": 5.185, "b": 2.983, "c": 5.94, "beta": 90.1}, "sites": [["Fe", "1a", 0, 0, 0], ["Co", "1h", 0.5, 0.5, 0.5], ["As", "2m", 0.1797, 0, 0.3618], ["As", "2n", 0.3167, 0.5, 0.867]], "relaxed_in": "r²SCAN", "starting_structure": "a calculated one from the Materials Project"}, "values": {"log_moment_slope_with_log_volume": 2.75, "hydrostatic_bulk_modulus_GPa": 131}, "ground_state": {"method": "r²SCAN", "program": "dft", "energy_above_hull_meV_per_atom": 18, "magnetic_order": "ferrimagnetic", "kind_of_order_is_decided_in_this_method": false}, "notes_on_the_results": {"notes": ["With 2% less and more volume (steps of 0.02 in ln V), and the shape and atoms relaxed, in the same magnetic order, the pressure changes by +2.75 and −2.49 GPa, which is a bulk modulus of 131 GPa. Each 1% of volume changes a by 0.19%, b by 0.51% and c by 0.30%, and the angles too.", "The integral of the spin density's size, which is 0.31 μB per atom, changes by −5.24% when squeezed and by +5.76% when stretched, so d ln m/d ln V is 2.75. The net moment changes by +0.007 and −0.008 μB per formula unit.", "The remaining notes are on the crystal's structure and ground state.", "The magnetic order is undecided, since the lowest states are too close to rank with confidence."]}, "run_times": {"this_property": ["r²SCAN relaxation in a fixed cell, 7 runs (6 atoms, 924 k-points, spin-polarised): from 19 s (1 step) to 61 s (4 steps) on 16 vCPUs (AMD EPYC), summing to 3.9 min."]}}